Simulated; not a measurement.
{"formula": "BaBiO(AsO4)", "space_group": "P-1", "property": "Seebeck coefficient against doping and temperature", "of": {"carriers": "electrons"}, "method": {"name": "Boltzmann equation at a constant relaxation time, on r²SCAN's bands with spin–orbit coupling", "program": "The DFT code and BoltzTraP2 26.3.1", "known_error": "In our only tests with gaps over 1 eV in r²SCAN, on three oxides and TiCoSb, whose gaps reach 2.2 eV, it fell short of all 14 measured coefficients, typically by a third."}, "notes": ["BoltzTraP2 interpolated the bands from 296 k-points that symmetry leaves distinct, and misses further points near the edges by about 1 meV.", "Each mass is that of one parabolic band with as many electrons and the same conductivity or Seebeck coefficient.", "The values without an axis are for grains of all orientations side by side. In so low a symmetry the axes are the conductivity's principal ones, which are found anew at each doping and temperature.", "While one sign of carrier conducts, the coefficient depends on how the relaxation time changes with energy, and not on its length. The second set of values has scattering in proportion to the density of states, which in doped crystals missed measurements by more, nearly always falling short, and sometimes had the wrong sign.", "The highest power factor is sought among the dopings of 10¹⁷ to 10²¹ per cm³ that give the coefficient the carriers' own sign, and leave the Fermi level within 0.5 eV of the gap.", "Doping only moves the Fermi level in the static crystal's bands, which is crude at 10²¹ per cm³. Phonon drag and polarons are left out, and whether the crystal can be so doped or so heated isn't calculated.", "The remaining notes are on the crystal's structure and ground state.", "With spin–orbit coupling a gap in r²SCAN is usually too narrow, so it needn't be nearer the real one than the gap without."], "values": {"net_doping_per_cm3": [1e+18, 1e+19, 1e+20, 1e+21], "seebeck_coefficient_microvolt_per_K": {"300 K": [-570, -374, -197, -74], "600 K": [-682, -484, -290, -112], "900 K": [-726, -528, -331, -139]}, "seebeck_coefficient_with_scattering_by_density_of_states_microvolt_per_K": {"300 K": [-479, -284, -109, -41], "600 K": [-597, -400, -210, -70], "900 K": [-664, -466, -271, -102]}, "seebeck_coefficient_by_axis_microvolt_per_K": {"best conducting": {"300 K": [-579, -383, -207, -84], "600 K": [-695, -497, -303, -122], "900 K": [-738, -539, -342, -148]}, "second": {"300 K": [-561, -365, -184, -50], "600 K": [-658, -460, -265, -86], "900 K": [-700, -502, -304, -112]}, "third": {"300 K": [-538, -343, -171, -73], "600 K": [-665, -467, -276, -111], "900 K": [-720, -522, -326, -142]}}, "conductivity_over_relaxation_time_1e18_per_ohm_m_s": {"300 K": [0.021, 0.2, 1.9, 13], "600 K": [0.015, 0.15, 1.4, 11], "900 K": [0.012, 0.12, 1.1, 9.6]}, "conductivity_over_relaxation_time_by_axis_1e18_per_ohm_m_s": {"best conducting": {"300 K": [0.036, 0.35, 3.3, 28], "600 K": [0.029, 0.28, 2.8, 24], "900 K": [0.024, 0.24, 2.3, 20]}, "second": {"300 K": [0.022, 0.22, 2.0, 11], "600 K": [0.014, 0.14, 1.3, 9.0], "900 K": [0.0099, 0.099, 0.96, 7.1]}, "third": {"300 K": [0.0035, 0.034, 0.28, 1.6], "600 K": [0.0021, 0.021, 0.2, 1.4], "900 K": [0.0016, 0.016, 0.15, 1.2]}}, "fermi_level_above_the_conduction_band_bottom_eV": {"300 K": [-0.1, -0.04, 0.03, 0.14], "600 K": [-0.28, -0.16, -0.04, 0.12], "900 K": [-0.48, -0.3, -0.12, 0.09]}, "conductivity_mass_in_electron_masses": {"300 K": [1.4, 1.4, 1.5, 2.1], "600 K": [1.9, 1.9, 2.0, 2.5], "900 K": [2.4, 2.4, 2.5, 2.9]}, "seebeck_mass_in_electron_masses": {"300 K": [1.8, 1.8, 2.0, 2.6], "600 K": [2.1, 2.2, 2.2, 2.1], "900 K": [2.0, 2.0, 2.0, 1.8]}, "highest_power_factor_over_relaxation_time_1e10_W_per_m_K2_s": {"300 K": 9.2, "600 K": 17, "900 K": 20}, "doping_at_that_power_factor_per_cm3": {"300 K": 4e+20, "600 K": 5e+20, "900 K": 6e+20}, "seebeck_coefficient_at_that_power_factor_microvolt_per_K": {"300 K": -115, "600 K": -170, "900 K": -186}, "gap_of_these_bands_eV": 3.68}, "structure": {"cell": {"a": 6.257, "b": 7.193, "c": 7.257, "alpha": 106.93, "beta": 103.16, "gamma": 108.85}, "sites": [["Ba", "2i", 0.1871, 0.3371, 0.1311], ["Bi", "2i", 0.3872, 0.9521, 0.7444], ["As", "2i", 0.1777, 0.3537, 0.6523], ["O", "2i", 0.0229, 0.6374, 0.2312], ["O", "2i", 0.0423, 0.178, 0.4032], ["O", "2i", 0.2746, 0.9672, 0.9954], ["O", "2i", 0.3414, 0.5939, 0.6507], ["O", "2i", 0.3867, 0.294, 0.7913]], "relaxed_in": "r²SCAN", "starting_structure": "a guess, made by putting other elements into another crystal's structure, and relaxing or resizing it with learned potentials"}, "ground_state": {"method": "r²SCAN", "program": "dft", "energy_above_hull_meV_per_atom": 2, "magnetic_order": "none"}, "notes_on_the_results": {"notes": ["The bands have a gap of 3.68 eV, against a gap of 4.00 eV without spin–orbit coupling.", "Within 0.3 eV of their bottom, the conduction bands have minima at the zone-boundary point k = (0.5, −0.5, 0) (one valley) and at the zone-boundary point k = (0, 0.5, 0) (one valley, 0.11 eV higher). Here k is in the reciprocal axes of the conventional cell. Valleys with a barrier of under 15 meV between them count as one.", "The remaining notes are on the crystal's structure and ground state.", "Without spin–orbit coupling, a wide gap in r²SCAN of an oxide of Bi is typically within about 10% of the measured edge of absorption."]}, "run_times": {"this_property": ["r²SCAN+SOC single point with band energies, 2 runs (16 atoms, 36 k-points): 42 s (bands at 76 k-points) and 96 s (bands at 252 k-points) on 16 vCPUs (AMD EPYC).", "BoltzTraP2, band interpolation and Boltzmann transport (16 atoms, 11 bands, 296 irreducible k-points): 3 s on 4 vCPUs (AMD EPYC).", "BoltzTraP2, band interpolation and search for valleys (16 atoms, 11 bands, 296 irreducible k-points): 2 s on 4 vCPUs (AMD EPYC).", "Together these used 37 vCPU-minutes."]}}